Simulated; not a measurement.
{"formula": "Mg14NiSn", "space_group": "Amm2", "property": "electric field gradients and quadrupole couplings", "method": {"name": "r²SCAN", "program": "our DFT code", "known_error": "In our tests on 74 crystals, 83 quadrupole couplings of various elements lay typically 10% from the measured ones, and within 25% four times in five, though small ones can be far off."}, "notes": ["The gradients are for atoms at rest. Vzz is the tensor's principal value of largest size. A coupling is the size of eQVzz/h, for the isotope's tabulated quadrupole moment Q (Stone, IAEA, INDC(NDS)-0833, 2021). A site's number counts its element's sites in the structure's order.", "Spin–orbit coupling is left out, which can move the gradients at and beside Sn. In our tests it moved some heavy elements' by next to nothing, and Bi's in Bi₂Se₃ by over half.", "The gradient at Ni is less sure than the known error says. In our repeats of gradients over 0.3 × 10²¹ V/m² that passed our other checks, our DFT code's and VASP's sizes differed by over a quarter at 17 of 48 sites of Ni and 12 of 44 of Ir, against 4% of all others."], "caution": "Some of these results are doubtful; see the notes after them.", "structure": {"cell": {"a": 10, "b": 6.315, "c": 10.775}, "sites": [["Mg", "2a", 0, 0, 0], ["Mg", "2a", 0, 0, 0.4986], ["Mg", "4c", 0.2463, 0, 0.6696], ["Mg", "4c", 0.2582, 0, 0.1653], ["Mg", "4d", 0, 0.2476, 0.2525], ["Mg", "4e", 0.5, 0.2516, 0.7408], ["Mg", "8f", 0.2668, 0.2389, 0.9215], ["Ni", "2b", 0.5, 0, 0.013], ["Sn", "2b", 0.5, 0, 0.5014]], "relaxed_in": "r²SCAN", "starting_structure": "a calculated one from the Alexandria database"}, "values": {"sites": {"Mg1": {"Vzz_1e21_V_per_m2": 0.16, "asymmetry": 0.43, "Vzz_axis": "along b (towards a neighbouring Mg)", "isotope": "25Mg", "quadrupole_coupling_size_MHz": 0.794, "highest_NQR_line_MHz": 0.23}, "Mg2": {"Vzz_1e21_V_per_m2": 0.12, "asymmetry": 0.97, "isotope": "25Mg", "quadrupole_coupling_size_MHz": 0.587, "highest_NQR_line_MHz": 0.156}, "Mg3": {"Vzz_1e21_V_per_m2": 0.38, "asymmetry": 0.07, "Vzz_axis": "towards a neighbouring Sn", "isotope": "25Mg", "quadrupole_coupling_size_MHz": 1.81, "highest_NQR_line_MHz": 0.542}, "Mg4": {"Vzz_1e21_V_per_m2": -0.31, "asymmetry": 0.07, "Vzz_axis": "towards a neighbouring Ni", "isotope": "25Mg", "quadrupole_coupling_size_MHz": 1.51, "highest_NQR_line_MHz": 0.452}, "Mg5": {"Vzz_1e21_V_per_m2": 0.2, "asymmetry": 0.93, "Vzz_axis": "along a", "isotope": "25Mg", "quadrupole_coupling_size_MHz": 0.965, "highest_NQR_line_MHz": 0.258}, "Mg6": {"Vzz_1e21_V_per_m2": 0.6, "asymmetry": 0.39, "Vzz_axis": "towards a neighbouring Sn", "isotope": "25Mg", "quadrupole_coupling_size_MHz": 2.91, "highest_NQR_line_MHz": 0.848}, "Mg7": {"Vzz_1e21_V_per_m2": -0.35, "asymmetry": 0.68, "Vzz_axis": "at 25° to its shortest bond (to Ni)", "isotope": "25Mg", "quadrupole_coupling_size_MHz": 1.66, "highest_NQR_line_MHz": 0.464}, "Ni": {"Vzz_1e21_V_per_m2": -0.86, "asymmetry": 0.71, "isotope": "61Ni", "quadrupole_coupling_size_MHz": 3.39, "highest_NQR_line_MHz": 1.83}, "Sn": {"Vzz_1e21_V_per_m2": 5.94, "asymmetry": 0.22}}}, "ground_state": {"method": "r²SCAN", "program": "our DFT code", "energy_above_hull_meV_per_atom": 83, "magnetic_order": "none"}, "notes_on_the_results": {"notes": ["At Mg1, a coarser mesh of k-points changes the gradient by 19%.", "At Mg2, a coarser mesh of k-points changes the gradient by 24%.", "At Mg3, a coarser mesh of k-points changes the gradient by 8%.", "At Mg5, a coarser mesh of k-points changes the gradient by 10%.", "At Ni and Sn, a coarser mesh of k-points may change the gradient by up to a quarter, or by 0.04 × 10²¹ V/m² where it is small.", "Where the asymmetry is near 1, Vzz's sign and axis say little.", "The remaining notes are on the crystal's structure and ground state.", "Another structure of this formula, one from the Materials Project in space group P-6m2, lies 6 meV per atom below the crystal."]}, "run_times": {"this_property": ["Our DFT code, r²SCAN single point with electric field gradients, 2 runs (16 atoms): 24 s (288 k-points) and 56 s (600 k-points) on 16 vCPUs (Intel Xeon)."]}}